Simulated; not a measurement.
{"step": "CH3CH2OH* → CH2CH2OH* + H*", "covered_by": "acac*, 3 in the cell, or 1.9 a nm²", "abbreviations": {"acac": "acetylacetonate, C5H7O2"}, "face": "Rh(111)", "about": "Part of a network of reactions for the thermal atomic layer deposition of Rh on itself. The slab was cut from the crystal at rev-vdW-DF2's lattice (a = 3.811 Å), and is 6.6 Å thick, with its lowest 50% of atoms held. In rev-vdW-DF2's tests of this slab with Cl, CO and an adatom, a finer k-mesh than the energies' moved an energy of adsorption by up to 0.01 eV (0.6%), a wider cell (where the site was the same) by 0.04 eV (2.1%), and more held layers by 0.06 eV (3.0%), where the percentages are of those energies' mean size. The clean slab has no moment in rev-vdW-DF2, but r²SCAN+rVV10 has a magnetic state that is 3 meV an atom lower, which isn't used.", "method": "Plane-wave PAW DFT in our DFT code. rev-vdW-DF2 made the structures and vibrations, from starts that learned potentials proposed, and r²SCAN+rVV10, optB88-vdW and RPBE are single points on those structures. optB88-vdW is close kin to rev-vdW-DF2, so their agreement shows little. RPBE has no dispersion, so it binds large fragments too weakly, to the slab and to each other. A star marks what is adsorbed. Energies are electronic, with no zero-point energy unless they say so. PET-MAD ran with D3 dispersion. The slab is Rh100, with its lowest 50 atoms held, in a cell of 1.57 nm² by 25 Å, with a dipole correction. Its k-mesh is 2×2 shifted for structures and 3×3 for energies, which are extrapolated from a Gaussian smearing of 0.2 eV. Each energy had a search for lower electronic states. rev-vdW-DF2's also tested for a magnet, and the other methods have spin only where it found one. In a bond or a structure the slab's atoms are marked (s) and the layer's (l), and z is from the slab's highest atom under the layer alone. Atoms count as bonded within 1.22 times the sum of their covalent radii plus 0.1 Å, and hollows of different stacking aren't told apart. Wavenumbers are with the slab held still, so by the reduced mass the stretch of a bond to one of its atoms is too low, by up to about half where that atom is much the lighter. The layer is held still too, so the stretch of a heavy atom's bond to one of its light atoms can be several times too low. The layer's copies are spectators, and whatever the equation names is added to them. Every structure has that same count, which stay whole on the slab but are arranged anew, and its energy is taken against the layer alone, as its own search arranged it, which needn't be the lowest way. What is added can squeeze the spectators into the rest of a small cell, which can cost more than on a wide face at this coverage. Only a metal atom that is added, bare or in a complex, may bond to spectators, and not if one of its ligands is their like. Any other bond to one counts as another species, and so as another step. Whether such a layer would form, or last at a process's temperature, isn't tested here. Each reactant and product is at its lowest found, in a cell of its own with the whole layer.", "the_layer_alone_in_rev-vdW-DF2": {"copies_by_their_bonds": {"C to 1 Rh (×3); O to 1 Rh; O to 2 Rh": 3}}, "search": "The learned potential PET-MAD began 18 scans and 40 guesses with the bonds half made, tried tops in 64 further arrangements of the spectators, and refined the lowest. DFT tried 3 of its lowest paths, and a lower one may exist. Moves between sites, of the spectators too, are taken to be faster than the step.", "known_errors": ["Against 15 barriers of small molecules on Ru, Rh, Ir and NiAl, derived from measurements (three are those of functionals that match molecular beams, one of them RPBE), the mean absolute error was 0.41 eV (46% of the mean size) in rev-vdW-DF2, 0.50 (55%) in r²SCAN+rVV10, 0.35 (39%) in optB88-vdW and 0.16 (18%) in RPBE. On average rev-vdW-DF2 put the 7 from the gas 0.56 eV (77%) too low, the 5 splittings on the surface 0.29 eV (31%) too low and the 3 recombinations 0.28 eV (22%) too high. In rev-vdW-DF2, 29 differences between them of over 0.2 eV (0.87 on average) were 58% off, and 86% had the right sign. So rev-vdW-DF2 missed our pass mark (0.2 eV and 25%, with differences under 50% off and 85% right in sign). RPBE met it. Trends between faces are barely tested. No measured case had a halogen, a precursor or a large ligand, or was on Mo or a silicide.", "That check is of clean faces. Among spectators only two values were checked, water's binding among O on Ru and CO's barrier to burning among O on Rh (with 0.44 of a layer, against the measured 0.5), and the mean absolute error was 0.18 eV (20% of the mean size) in rev-vdW-DF2, 0.33 (37%) in r²SCAN+rVV10, 0.18 (21%) in optB88-vdW and 0.27 (30%) in RPBE. These are too few for a pass.", "A lower arrangement may exist. A fragment that is no step's reactant has seldom had such a start.", "Of 161 random states and tops on covered faces, a search twice as long from another seed found one lower by over 0.1 eV for 29 (18%), by 1.12 eV at most, and only a higher one for 25. It found one for 1 of the 2 that had none.", "In 14 random cases with no spin in the narrower cells, VASP's r²SCAN+rVV10 gave the saddles' heights over their two ends within 0.008 eV of this program's on average (1.0% of their mean size), and 0.04 eV at worst."], "outcome": "The top is a saddle that was converged on DFT's forces, with a negative curvature along its mode. DFT relaxations from its two sides gave the structures before and after it. Those could stop at 0.05 eV/Å, so either may be a shelf and no true minimum.", "top_above_the_reactants_eV": {"covered": {"rev-vdW-DF2": 0.73, "r²SCAN+rVV10": 0.68, "optB88-vdW": 0.83, "RPBE": 1.14, "range": "0.46 eV, 54% of their mean size (0.15 eV without RPBE)"}, "clean": {"rev-vdW-DF2": 0.64, "r²SCAN+rVV10": 0.59, "optB88-vdW": 0.74, "RPBE": 0.91}}, "top_above_the_free_molecule_eV": {"covered": {"rev-vdW-DF2": -0.19, "r²SCAN+rVV10": -0.44, "optB88-vdW": -0.18, "RPBE": 1.29, "range": "1.73 eV, 330% of their mean size (0.26 eV without RPBE)", "signs": "differ, but only by RPBE's"}, "clean": {"rev-vdW-DF2": -0.12, "r²SCAN+rVV10": -0.36, "optB88-vdW": -0.07, "RPBE": 0.96}}, "top_above_the_products_eV": {"covered": {"rev-vdW-DF2": 0.74, "r²SCAN+rVV10": 0.75, "optB88-vdW": 0.76, "RPBE": 0.74, "range": "0.02 eV, 3% of their mean size (0.02 eV without RPBE)"}, "clean": {"rev-vdW-DF2": 0.68, "r²SCAN+rVV10": 0.74, "optB88-vdW": 0.7, "RPBE": 0.63}}, "reaction_energy_eV": {"covered": {"rev-vdW-DF2": -0.01, "r²SCAN+rVV10": -0.08, "optB88-vdW": 0.07, "RPBE": 0.4, "range": "0.48 eV, 343% of their mean size (0.15 eV without RPBE)", "signs": "differ"}, "clean": {"rev-vdW-DF2": -0.04, "r²SCAN+rVV10": -0.15, "optB88-vdW": 0.05, "RPBE": 0.28}}, "rise_of_the_top_from_the_clean_face_eV": {"rev-vdW-DF2": -0.07, "r²SCAN+rVV10": -0.08, "optB88-vdW": -0.11, "RPBE": 0.33, "range": "0.44 eV, 298% of their mean size (0.04 eV without RPBE)", "signs": "differ, but only by RPBE's"}, "rates": {"about": "By transition-state theory, at kT/h over the highest in free energy of the top and the two sides, with no tunnelling, diffusion or count of equivalent paths. Where two fragments meet, a constant is per site, and is to be multiplied by both coverages. The adsorbate's atoms vibrate harmonically on a rigid slab, with imaginary modes and those under 50 cm⁻¹ raised to that, which understates the entropy of what is loosely bound. They leave out the layer's own vibrations and the entropy of its arrangements.", "°C": [200, 300, 400], "forward": {"rev-vdW-DF2_zero_point_change_to_the_top_eV": -0.15, "rev-vdW-DF2_prefactor_over_the_top_at_300_°C_per_s": "4.3e+11", "log10_rate_constant_per_s": {"rev-vdW-DF2": [5.5, 6.6, 7.4], "r²SCAN+rVV10": [6.0, 7.0, 7.7], "optB88-vdW": [4.4, 5.7, 6.6], "RPBE": [1.2, 3.0, 4.3], "range": [4.8, 4.0, 3.4], "range_without_RPBE": [1.6, 1.3, 1.1]}}, "backward": {"rev-vdW-DF2_zero_point_change_to_the_top_eV": 0.0, "rev-vdW-DF2_prefactor_over_the_top_at_300_°C_per_s": "1.1e+13", "log10_rate_constant_per_s": {"rev-vdW-DF2": [5.1, 6.5, 7.6], "r²SCAN+rVV10": [5.0, 6.4, 7.5], "optB88-vdW": [4.9, 6.4, 7.4], "RPBE": [5.1, 6.6, 7.6], "range": [0.2, 0.2, 0.2], "range_without_RPBE": [0.2, 0.1, 0.2]}}, "from_the_gas": {"about": "Of an ideal gas that is trapped at every collision, and then either leaves or takes this step, on 15 sites a nm². It assumes a free way to where the path begins, which may be a ready hole in the layer, so the real chance may be orders of magnitude lower.", "collisions_per_site_and_s_at_10_Pa": [12000.0, 11000.0, 10000.0], "log10_chance_per_collision_if_the_way_in_is_free": {"rev-vdW-DF2": [-2.6, -3.0, -3.3], "r²SCAN+rVV10": [-0.3, -0.9, -1.4], "optB88-vdW": [-2.6, -3.1, -3.3], "RPBE": [-18.3, -16.0, -14.3], "range": [18.0, 15.1, 12.9], "range_without_RPBE": [2.3, 2.2, 1.9]}}}, "in_rev-vdW-DF2": {"apart": {"CH3CH2OH*": "O to 1 Rh", "CH2CH2OH*": "C to 1 Rh; O to 1 Rh", "H*": "H to 3 Rh"}, "along_the_path": {"before": {"eV_against_the_top_on_the_structures_mesh": -0.63, "parting_C1–H4_Å": 1.11, "bonded": "O to 1 Rh"}, "top": {"eV_against_the_top_on_the_structures_mesh": 0.0, "parting_C1–H4_Å": 1.58, "bonded": "C to 1 Rh; H to 2 Rh; O to 1 Rh"}, "after": {"eV_against_the_top_on_the_structures_mesh": -0.23, "parting_C1–H4_Å": 2.19, "bonded": "C to 1 Rh; H to 3 Rh; O to 1 Rh"}}, "at_the_top": {"bonds_to_the_slab_Å": {"C1–Rh(s)": [2.23], "H4–Rh(s)": [1.68, 1.92], "O8–Rh(s)": [2.18]}, "own_bonds_Å": {"C1–H2": 1.1, "C1–H3": 1.1, "C1–C5": 1.51, "C5–H6": 1.1, "C5–H7": 1.11, "C5–O8": 1.45, "O8–H9": 1.0}, "bader_charge_e": 0.07, "bader_charges_e": {"C1": -0.15, "H2": 0.06, "H3": 0.09, "H4": 0.01, "C5": 0.47, "H6": 0.03, "H7": 0.02, "O8": -1.06, "H9": 0.62}, "work_function_eV": {"the_layer_alone": 4.37, "with_it": 4.12}, "wavenumbers_cm-1": "763i 128 160 203 266 299 364 372 506 769 779 898 904 1026 1101 1121 1221 1333 1357 1381 1427 1586 2908 2965 2998 3028 3117", "to_the_nearest_spectators_Å": ["H9–O(l) 1.72", "H2–O(l) 2.25", "H6–H(l) 2.38"], "structure_Å": "C1 0.00 0.00 2.14; H2 -0.73 0.68 2.61; H3 -0.37 -1.03 2.23; H4 0.11 1.09 1.01; C5 1.37 0.19 2.76; H6 1.61 1.26 2.83; H7 1.37 -0.24 3.78; O8 2.47 -0.40 2.04; H9 2.51 -1.40 2.16; Rh(s) -0.16 -0.16 -0.08; Rh(s) 1.18 2.25 -0.09; Rh(s) 2.55 -0.13 -0.12; O(l) 3.38 -2.86 1.91; O(l) -2.69 1.04 1.58; H(l) 3.22 2.97 2.48"}}, "notes": ["Some of the clean face's values are from a cell of another width.", "In RPBE the reactant lies above the free molecule at this structure, so barriers and rates from that state mean little there."], "doubts": ["The barrier to getting through the layer from the gas has no estimate here, and may be what limits this step."], "run_times": ["a search for a fragment's layers with the learned potential PET-MAD (226 atoms): 5,466 s on 16 vCPUs (AMD EPYC).", "anneals by molecular dynamics, and relaxations with a learned potential, and not DFT (142 atoms): 129 s on one shared H100.", "relaxations with a learned potential, and not DFT (142 atoms): 2 s on one shared H100.", "rev-vdW-DF2 relaxation of a slab in our DFT code, 4 runs (142 atoms): 173 to 250 s each on 16 vCPUs (AMD EPYC).", "a run of our DFT code that needed more memory (142 atoms): 953 s on 16 vCPUs (AMD EPYC).", "rev-vdW-DF2 single point on a slab in our DFT code, with a search for lower electronic states (142 atoms): 484 s on 32 vCPUs (AMD EPYC).", "a search for a fragment's poses with the learned potential PET-MAD (109 atoms): 846 s on 16 vCPUs (AMD EPYC).", "a search for a step's saddles with the learned potential PET-MAD, 2 runs (109 to 151 atoms): 491 to 2,912 s each on 16 vCPUs (AMD EPYC, Intel Xeon).", "a search for a fragment's poses among spectators with the learned potential PET-MAD (151 atoms): 757 s on 16 vCPUs (Intel Xeon).", "rev-vdW-DF2 search for a saddle and its ends in our DFT code, with the learned potential PET-MAD choosing the steps (151 atoms): 1,736 s on 16 vCPUs (AMD EPYC).", "rev-vdW-DF2 single point on a slab in our DFT code, with a search for lower electronic states, 3 runs (142 to 151 atoms): 87 to 1,278 s each on 16 vCPUs (AMD EPYC).", "r²SCAN+rVV10 single point on a slab in our DFT code, with a search for lower electronic states, 2 runs (142 to 151 atoms): 473 to 516 s each on 16 vCPUs (AMD EPYC).", "optB88-vdW single point on a slab in our DFT code, with a search for lower electronic states, 2 runs (142 to 151 atoms): 153 to 246 s each on 16 vCPUs (AMD EPYC, Intel Xeon).", "RPBE single point on a slab in our DFT code, with a search for lower electronic states, 2 runs (142 to 151 atoms): 78 to 143 s each on 16 vCPUs (AMD EPYC).", "rev-vdW-DF2 force constants of an adsorbate by finite differences in our DFT code, 2 runs (151 atoms): 1,439 to 3,250 s each on 16 vCPUs (AMD EPYC, Intel Xeon)."]}